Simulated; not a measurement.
{"formula": "BeSiN2", "space_group": "I-42d", "property": "surface energy and band edges", "of": {"face": "(1 0 1)", "terminations": ["N, with Si at 0.43 Å, N at 0.88 Å and Si at 1.34 Å beneath it as cut", "Be, with N at 0.45 Å and Be at 0.91 Å beneath it as cut"]}, "method": {"name": "r²SCAN on a slab", "program": "dft"}, "notes": ["The cut breaks 16.3 Be–N (1.77 Å) and 5.4 Si–N (1.74 Å) bonds per nm², for the two new faces together.", "The slab's two sides differ, so its energy and stress are their means, and any pair of numbers is in the order of the terminations.", "The slab is bare and stoichiometric. A learned potential (PET-OMat) chose its cut.", "The remaining notes are on the crystal's structure and ground state.", "The gap in r²SCAN is typically 20 to 30% too narrow, by our tests."], "caution": "Some of these results are doubtful; see the notes after them.", "values": {"mean_surface_energy_J_per_m2": null, "ionisation_energy_eV": null, "electron_affinity_eV": null}, "structure": {"cell": {"a": 4.051, "c": 8.116}, "sites": [["Be", "4a", 0, 0, 0], ["Si", "4b", 0, 0, 0.5], ["N", "8d", 0.2558, 0.25, 0.125]], "relaxed_in": "r²SCAN", "starting_structure": "a calculated one from the Alexandria database", "slab": {"atoms": 40, "thickness_A": 18.1, "surface_cell": {"a": 4.05, "b": 4.97, "gamma": 114.1}}}, "ground_state": {"method": "r²SCAN", "program": "dft", "energy_above_hull_meV_per_atom": 0, "magnetic_order": "none"}, "notes_on_the_results": {"notes": ["As cut, the slab has an electric field inside, from a polar cut or from charge that passes between its sides, and it wasn't relaxed. Another termination of this face needn't have one. Such a field tilts a slab's levels, and makes its energy depend on its thickness. So its figures are unreliable, and none is given as a value."], "on_the_method": {"known_error": "None applies, since it gives no value."}}, "run_times": {"this_property": ["The learned potential PET-OMat, first guess at the structure, which DFT may not use (8 atoms): 10 s on 4 vCPUs (AMD EPYC).", "The learned potential PET-OMat, screening and relaxations of candidate slabs, 3 runs (at most 128 atoms): from 87 s (1 face) to 6.1 min (13 faces) on 16 vCPUs, summing to 9.0 min.", "r²SCAN relaxation in a fixed cell, 6 runs (cell with vacuum): from 12 s (32 atoms, 16 k-points, 5 steps) to 73 s (48 atoms, 8 k-points, 17 steps) on 16 vCPUs, summing to 3.6 min.", "r²SCAN single point, 9 runs: from 4 s (8 atoms, 225 k-points) to 40 s (8 atoms, 2,772 k-points) on 4 vCPUs, summing to 2.1 min.", "r²SCAN single point, 7 runs (cell with vacuum): from 9 s (48 atoms, 25 k-points) to 53 s (40 atoms, 154 k-points) on 16 vCPUs, summing to 3.1 min.", "r²SCAN single point with band energies, 3 runs (cell with vacuum): from 26 s (48 atoms, 25 k-points, bands at 38 k-points) to 96 s (80 atoms, 28 k-points, bands at 21 k-points) on 16 vCPUs, summing to 3.0 min.", "r²SCAN single point with band energies, 2 runs (8 atoms, bands at 1 k-point): 2 s (75 k-points) and 3 s (5×5×5 k-mesh) on 4 vCPUs (AMD EPYC).", "HSE06 single point with band energies (8 atoms, 75 k-points, bands at 1 k-point): 5 s on 16 vCPUs (Intel Xeon).", "HSE06 single point, 3 runs (cell with vacuum): from 38 s (64 atoms, 6 k-points) to 58 s (32 atoms, 9 k-points) on 16 vCPUs, summing to 2.3 min.", "Together these used 5.8 vCPU-hours.", "These runs were for 4 cuts of its faces together."]}}